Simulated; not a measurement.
{"material": "amorphous SiO₂/largely crystalline HfO₂ with an oxide layer of 75% Y and 25% Ta", "family": "dipole layers between amorphous silica and largely crystalline hafnia", "design": {"dopant": "Y", "codopant": "Ta", "share": 25}, "added_cations_1e14_per_cm2": {"Ta": 1.81, "Y": 5.44}, "method": "Learned potentials made this structure. NEP89 quenched the two films, and PET-MAD relaxed them, and then, with every mass set to 25 u, melted the middle of the stack at 5000 K, held it at 3200 K for 4.5 ps, cooled it to 1400 K in 9 ps and then to 100 K, and relaxed it. r²SCAN at 500 eV (PAW, Γ point, dipole correction) then relaxed it for up to 12 steps, towards 0.12 eV/Å. Atoms tagged 0 stayed where the potentials put them, and those tagged 2 moved as one body. The undoped stacks' and crystalline oxides' values were calculated beforehand in the DFT code, with the same PAW files. A threshold shift is the vacuum step of a blank, which is the same stack with a layer of HfO₂, less this stack's.", "check_against_measurements": "This method missed its check: for six elements, differences between mean shifts were 0.32 V off, where 0.25 was allowed and predicting no change gives 0.44. That supports a large change's direction, and not its size. The other quantities are unchecked. Measured with Y alone, in other stacks: −0.14 V for 0.1 nm of its oxide, and −0.22 V for 0.7 nm (Zheng et al., IEEE Transactions on Electron Devices, 2022).", "limits": "There is no silicon channel, gate metal or fixed charge, and the layer was put at the interface by hand. The potentials have no explicit long-range electrostatics. PET-MAD's energies favour large dipoles more than r²SCAN's do, so it probably exaggerates differences between layers. The slab's free faces can set its gap. The melt's height is fixed by an assumed volume for each oxide, which the added thickness mostly repeats.", "note": "This is one small glass. Its step scatters from glass to glass by 0.6 to 1.2 V, depending on the layer, so only the mean of many is a prediction. A state's shares are as the DFT code divides it among the atoms, and another division would give other shares.", "zero_of_the_shifts": "The blank only adds HfO₂ to HfO₂, which should shift nothing, yet its vacuum step lies 0.26 ± 0.05 V from that of the stack with no layer, for an unknown cause. So the zero of these shifts is unsure by about that much, and those from the blank were mostly more negative than the measured ones. This layer's mean shift is negative from the blank and positive from the stack with no layer, so the calculation doesn't show which way it moves a threshold.", "threshold_shift_of_all_cells_V": {"mean": -0.205, "standard_error": 0.072, "cells": 128, "mean_from_the_stack_with_no_layer": 0.06}, "r2SCAN": {"vacuum_step_hafnia_less_silica_eV": -1.487, "slab_gap_eV": 4.248, "highest_filled_state_shares": {"O": 0.95, "Si": 0.0, "Hf": 0.04, "Ta": 0.0, "Y": 0.01}, "lowest_empty_state_shares": {"O": 0.39, "Si": 0.0, "Hf": 0.58, "Ta": 0.02, "Y": 0.0}, "threshold_shift_V": 0.396, "largest_force_left_eV_per_angstrom": 0.039, "dopants": {"Ta": {"effective_coordination_number": 4.09, "oxygen_bond_angstrom": 1.87, "share_of_its_oxygens_on_Si": 0.22, "share_of_its_oxygens_on_Hf": 0.56}, "Y": {"effective_coordination_number": 4.88, "oxygen_bond_angstrom": 2.238, "share_of_its_oxygens_on_Si": 0.39, "share_of_its_oxygens_on_Hf": 0.57}}, "Si_O_Si_bridges": 44, "oxygens_on_one_Si": 9, "O_O_bonds": 0}, "structure_from_the_learned_potentials": {"cell_angstrom": [10.5, 10.5, 30.0], "elements": "O O O Si O O Si Si O O O O O O Si O O Si Si O O O Si O O Si Si Si Si O O O Si Si O O O O O O O O O Si O Si O O O O O O Si Si Si O Si O Si O Si O O Si O Si Si O O O O O O O Hf Hf O O O Hf O O O Hf O Hf Hf O O O O Hf O Hf O O Hf O Hf O Hf O O Hf O Hf O O O O O O Hf O O O O Hf Hf Hf O O O O O Hf O Hf O O O Hf Hf Hf O O Hf O Hf O O O O O Ta O O O Y Y O Y O O O O O O O O Y Y Y O Ta O", "tags": "0101010001001100011110011111000000101000011100110011001110000000111100112121111221111222211111112111122221221222211122112221111212112112212211211111111111111111111111", "positions_angstrom": [[1.491, 1.993, 9.06], [5.412, 8.984, 9.92], [9.067, 2.102, 5.555], [5.08, 9.931, 11.205], [9.126, 8.83, 7.712], [9.437, 5.222, 16.149], [10.117, 4.784, 8.436], [3.852, 3.66, 6.724], [1.049, 8.034, 7.779], [3.442, 7.566, 10.889], [8.272, 7.332, 5.712], [5.706, 0.946, 8.282], [7.283, 2.312, 9.838], [0.368, 10.136, 9.207], [5.2, 6.271, 7.338], [8.322, 10.027, 5.517], [3.523, 3.583, 8.284], [0.622, 0.984, 10.021], [4.586, 2.115, 12.044], [0.388, 3.576, 12.443], [10.365, 8.705, 15.175], [2.605, 4.09, 5.811], [10.39, 8.672, 8.715], [1.254, 0.684, 11.499], [8.341, 6.643, 11.572], [8.196, 1.573, 10.958], [9.373, 8.877, 13.897], [0.634, 4.609, 11.256], [1.323, 4.971, 6.186], [8.034, 4.657, 5.908], [4.728, 7.453, 6.332], [4.507, 6.543, 8.786], [7.152, 0.854, 9.033], [3.943, 8.838, 6.628], [2.026, 4.287, 10.452], [4.949, 4.838, 6.634], [10.034, 4.635, 10.021], [9.481, 3.463, 7.732], [6.614, 1.457, 5.836], [8.233, 0.871, 7.814], [0.058, 4.29, 5.446], [7.729, 0.027, 10.33], [3.437, 1.419, 13.022], [4.158, 7.995, 9.443], [1.112, 4.947, 7.814], [1.286, 8.006, 6.166], [9.76, 1.69, 10.539], [3.824, 2.505, 10.651], [4.82, 10.1, 6.201], [6.773, 6.34, 7.599], [8.113, 1.971, 12.492], [10.12, 7.742, 9.966], [9.26, 3.594, 6.115], [5.319, 1.043, 6.691], [2.705, 3.083, 9.597], [3.06, 4.964, 15.406], [2.408, 0.199, 12.56], [9.29, 6.03, 7.797], [9.034, 8.709, 6.088], [0.013, 8.662, 5.438], [8.076, 6.075, 6.715], [2.578, 8.879, 5.778], [1.52, 6.485, 5.689], [8.101, 0.973, 6.191], [8.148, 7.778, 14.215], [3.692, 8.157, 12.41], [9.844, 7.206, 11.458], [0.532, 6.144, 11.825], [3.565, 8.89, 8.207], [4.25, 2.17, 6.295], [3.46, 10.091, 11.26], [8.888, 10.403, 14.021], [6.862, 5.4, 23.855], [7.825, 3.207, 18.134], [4.15, 5.637, 23.955], [4.662, 9.327, 20.203], [10.315, 4.493, 18.949], [8.258, 10.109, 18.93], [5.42, 2.702, 16.009], [4.266, 1.734, 23.995], [8.174, 0.286, 23.997], [7.746, 7.842, 16.879], [7.489, 4.035, 20.765], [9.23, 8.754, 20.106], [1.36, 0.516, 13.928], [6.931, 7.328, 23.169], [1.368, 3.593, 22.386], [5.228, 7.35, 24.388], [10.448, 3.517, 23.974], [5.093, 7.404, 20.062], [2.757, 9.367, 19.149], [9.6, 3.354, 17.099], [8.028, 7.037, 19.469], [0.815, 0.447, 18.843], [8.224, 1.388, 21.541], [1.958, 1.903, 19.368], [9.524, 9.108, 23.79], [0.02, 7.154, 20.595], [3.851, 5.742, 20.271], [6.896, 5.419, 17.091], [7.751, 1.51, 19.526], [7.99, 8.086, 24.562], [8.277, 6.21, 22.024], [9.14, 5.137, 23.549], [5.657, 1.984, 22.562], [1.88, 3.784, 18.709], [2.68, 2.144, 22.913], [4.86, 5.424, 22.14], [0.35, 10.069, 20.605], [2.296, 5.05, 23.392], [2.944, 0.026, 24.154], [8.449, 9.041, 22.08], [6.352, 3.906, 22.407], [2.598, 7.172, 21.073], [3.407, 9.795, 21.809], [2.502, 4.231, 20.716], [10.223, 6.797, 24.035], [4.139, 8.964, 23.624], [6.229, 7.131, 18.273], [1.698, 9.794, 15.504], [4.597, 3.684, 24.47], [5.458, 0.045, 24.115], [7.985, 3.324, 23.453], [0.549, 0.161, 16.824], [3.67, 3.494, 17.804], [9.008, 5.405, 20.254], [5.351, 5.219, 19.038], [9.351, 1.829, 23.332], [9.699, 1.67, 18.572], [0.172, 0.38, 23.942], [5.514, 9.088, 18.294], [5.812, 3.654, 17.78], [6.794, 0.144, 22.489], [1.595, 7.726, 19.311], [0.01, 8.672, 18.447], [2.843, 7.378, 23.85], [1.653, 0.248, 22.421], [4.979, 6.994, 16.536], [1.26, 6.855, 22.643], [5.764, 8.798, 22.222], [0.359, 1.901, 21.908], [10.407, 5.0, 21.891], [0.802, 8.824, 22.758], [6.167, 0.138, 20.529], [3.632, 6.674, 15.356], [5.636, 0.872, 11.598], [10.019, 8.486, 12.467], [2.398, 7.917, 15.925], [10.133, 1.843, 13.429], [6.709, 6.868, 12.796], [5.269, 8.8, 12.432], [8.837, 9.816, 16.649], [2.471, 6.014, 18.701], [4.07, 6.928, 13.45], [3.272, 0.5, 16.067], [6.984, 0.344, 15.977], [1.133, 3.174, 16.886], [5.864, 1.83, 18.68], [6.918, 5.503, 14.396], [9.03, 2.518, 15.326], [5.224, 0.38, 17.118], [6.971, 2.022, 14.483], [3.151, 2.794, 15.774], [5.44, 3.025, 13.012], [7.966, 6.255, 15.764], [2.617, 9.096, 13.232]]}, "structure_after_r2SCAN": {"cell_angstrom": [10.5, 10.5, 30.0], "elements": "O O O Si O O Si Si O O O O O O Si O O Si Si O O O Si O O Si Si Si Si O O O Si Si O O O O O O O O O Si O Si O O O O O O Si Si Si O Si O Si O Si O O Si O Si Si O O O O O O O Hf Hf O O O Hf O O O Hf O Hf Hf O O O O Hf O Hf O O Hf O Hf O Hf O O Hf O Hf O O O O O O Hf O O O O Hf Hf Hf O O O O O Hf O Hf O O O Hf Hf Hf O O Hf O Hf O O O O O Ta O O O Y Y O Y O O O O O O O O Y Y Y O Ta O", "tags": "0101010001001100011110011111000000101000011100110011001110000000111100112121111221111222211111112111122221221222211122112221111212112112212211211111111111111111111111", "positions_angstrom": [[1.491, 1.993, 9.06], [5.375, 8.933, 9.978], [9.067, 2.102, 5.555], [5.007, 9.842, 11.283], [9.126, 8.83, 7.712], [9.357, 5.146, 16.035], [10.117, 4.784, 8.436], [3.852, 3.66, 6.724], [1.049, 8.034, 7.779], [3.305, 7.575, 10.828], [8.272, 7.332, 5.712], [5.706, 0.946, 8.282], [7.258, 2.312, 9.828], [0.369, 10.12, 9.224], [5.2, 6.271, 7.338], [8.322, 10.027, 5.517], [3.523, 3.583, 8.284], [0.615, 0.986, 10.005], [4.577, 2.075, 11.962], [0.393, 3.513, 12.433], [10.226, 8.492, 15.001], [2.605, 4.09, 5.811], [10.39, 8.672, 8.715], [1.216, 0.698, 11.492], [8.357, 6.519, 11.422], [8.215, 1.578, 10.911], [9.261, 8.762, 13.726], [0.658, 4.549, 11.261], [1.323, 4.971, 6.186], [8.034, 4.657, 5.908], [4.728, 7.453, 6.332], [4.507, 6.543, 8.786], [7.152, 0.854, 9.033], [3.943, 8.838, 6.628], [2.069, 4.233, 10.484], [4.949, 4.838, 6.634], [10.07, 4.596, 10.016], [9.481, 3.463, 7.732], [6.614, 1.457, 5.836], [8.233, 0.871, 7.814], [0.058, 4.29, 5.446], [7.744, 0.031, 10.314], [3.43, 1.442, 13.009], [4.115, 7.981, 9.438], [1.112, 4.947, 7.814], [1.286, 8.006, 6.166], [9.754, 1.716, 10.455], [3.829, 2.367, 10.554], [4.82, 10.1, 6.201], [6.773, 6.34, 7.599], [8.112, 1.971, 12.429], [10.166, 7.655, 9.897], [9.26, 3.594, 6.115], [5.319, 1.043, 6.691], [2.707, 3.049, 9.576], [2.684, 4.675, 15.116], [2.369, 0.22, 12.547], [9.29, 6.03, 7.797], [9.034, 8.709, 6.088], [0.013, 8.662, 5.438], [8.076, 6.075, 6.715], [2.578, 8.879, 5.778], [1.52, 6.485, 5.689], [8.101, 0.973, 6.191], [8.001, 7.698, 13.977], [3.522, 8.054, 12.391], [9.847, 7.109, 11.369], [0.545, 6.088, 11.815], [3.565, 8.89, 8.207], [4.25, 2.17, 6.295], [3.41, 10.111, 11.268], [8.873, 10.31, 13.883], [6.562, 5.194, 23.511], [7.601, 3.069, 17.875], [3.85, 5.431, 23.611], [4.35, 9.121, 19.869], [10.111, 4.29, 18.696], [7.93, 9.925, 18.632], [5.182, 2.53, 15.709], [3.966, 1.528, 23.65], [7.874, 0.079, 23.653], [7.472, 7.712, 16.597], [7.221, 3.803, 20.444], [8.93, 8.57, 19.772], [1.366, 0.566, 13.916], [6.631, 7.121, 22.824], [1.068, 3.387, 22.042], [4.928, 7.144, 24.044], [10.147, 3.311, 23.63], [4.816, 7.208, 19.753], [2.398, 9.154, 18.808], [9.401, 3.223, 16.921], [7.746, 6.845, 19.149], [0.61, 0.245, 18.576], [7.935, 1.173, 21.22], [1.754, 1.679, 19.135], [9.224, 8.902, 23.446], [-0.284, 6.949, 20.216], [3.578, 5.559, 19.936], [6.751, 5.238, 16.805], [7.511, 1.362, 19.226], [7.69, 7.879, 24.217], [7.977, 6.004, 21.68], [8.84, 4.931, 23.205], [5.357, 1.778, 22.217], [1.693, 3.545, 18.405], [2.38, 1.938, 22.569], [4.56, 5.218, 21.796], [0.031, 9.884, 20.297], [1.996, 4.844, 23.048], [2.644, -0.18, 23.81], [8.149, 8.835, 21.736], [6.052, 3.7, 22.063], [2.272, 6.966, 20.68], [3.092, 9.576, 21.464], [2.243, 4.037, 20.399], [9.923, 6.591, 23.69], [3.839, 8.758, 23.28], [5.966, 6.935, 17.969], [1.56, 9.586, 15.354], [4.297, 3.478, 24.125], [5.158, -0.161, 23.771], [7.685, 3.118, 23.109], [0.363, 0.019, 16.562], [3.455, 3.28, 17.504], [8.735, 5.214, 19.928], [5.105, 5.037, 18.726], [9.051, 1.623, 22.987], [9.446, 1.456, 18.289], [-0.128, 0.173, 23.598], [5.19, 8.857, 17.959], [5.578, 3.495, 17.465], [6.494, -0.062, 22.145], [1.284, 7.478, 18.9], [-0.306, 8.508, 18.106], [2.543, 7.171, 23.506], [1.353, 0.042, 22.077], [4.708, 6.596, 16.274], [0.959, 6.649, 22.299], [5.464, 8.592, 21.877], [0.052, 1.705, 21.564], [10.114, 4.809, 21.552], [0.501, 8.618, 22.413], [5.821, -0.052, 20.194], [3.255, 6.383, 15.216], [5.623, 0.756, 11.707], [9.974, 8.42, 12.324], [2.136, 7.696, 15.904], [10.071, 1.806, 13.435], [6.676, 6.65, 12.572], [5.112, 8.654, 12.465], [8.658, 9.679, 16.421], [2.229, 5.773, 18.329], [3.73, 6.774, 13.369], [3.134, 0.238, 15.926], [6.858, 0.248, 15.707], [0.905, 2.894, 16.626], [5.646, 1.69, 18.373], [6.982, 5.298, 14.124], [8.825, 2.469, 15.139], [5.106, 0.202, 16.843], [6.834, 1.981, 14.287], [2.906, 2.498, 15.455], [5.433, 3.096, 12.784], [7.873, 6.114, 15.565], [2.49, 9.078, 13.186]]}, "run_times": ["melt and quench of 2 cells with the learned potential PET-MAD, 64 runs (166 atoms): 3,038 to 5,411 s each on 4 vCPUs (AMD EPYC).", "r²SCAN relaxation, 128 runs (166 atoms): 117 to 782 s each on 16 vCPUs (AMD EPYC, Intel Xeon).", "HSE06 single point, 4 runs (166 atoms): 373 to 841 s each on 16 vCPUs (AMD EPYC, Intel Xeon)."]}